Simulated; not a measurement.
{"formula": "C2H20GaNO14S2", "space_group": "P2_1", "property": "orbital make-up of the electronic states", "method": {"name": "r²SCAN+rVV10, with Löwdin's projections of the states", "program": "our DFT code", "known_error": "In our tests on 61 crystals, our DFT code and VASP agreed within 0.05 eV on a centre and 1 point on a share nine times in ten, but another choice of orbitals often changes a share by 10 to 60% of itself, and typically moves a centre by 0.1 eV, or by 0.3 for an early metal's d and 0.7 for a metal's p."}, "notes": ["Our DFT code projects the states on free atoms' orbitals, made orthogonal by Löwdin's method, and our own script averages over energy, so counts and shares are approximate.", "A shell's centre is the mean energy of the middle 80% of its filled states, over all its element's atoms, and its marks are the means around their 10% and 90% points. Its count includes its share of the bonds, so a formally empty shell has one too.", "What a shell has below the lowest energy that is counted, as in the 2s bands of N, O and F, is left out, so its count can be short.", "Energies are from the valence-band top, and states are counted down to −12 eV, or −17 for Ga 4s. A shell may have gaps between its marks, so its centre is a mean and needn't be a level. Weight in a distant band can pull a mark far out, and the centre too.", "The shares of the highest filled and the lowest empty state are means over any states that are degenerate with them. Those within 0.3 eV can differ, since a flatter band nearby can outweigh that state.", "The remaining notes are on the crystal's structure and ground state.", "In a crystal of molecules, the gap in r²SCAN+rVV10 was typically 35 to 45% narrower than by G₀W₀ in our tests."], "caution": "Some of these results are doubtful; see the notes after them.", "values": {"filled_shells": {"N 2p": {"electrons_per_atom": 3.5, "centre_eV": -6.44, "lower_mark_eV": -9.7, "upper_mark_eV": -3.0}, "H 1s": {"electrons_per_atom": 0.5, "centre_eV": -6.05, "lower_mark_eV": -9.5, "upper_mark_eV": -3.0}, "Ga 4s": {"electrons_per_atom": 0.5, "centre_eV": -7.71, "lower_mark_eV": -8.3, "upper_mark_eV": -6.4}, "Ga 4p": {"electrons_per_atom": 0.8, "centre_eV": -5.18, "lower_mark_eV": -7.3, "upper_mark_eV": -2.8}, "C 2p": {"electrons_per_atom": 3.2, "centre_eV": -4.03, "lower_mark_eV": -6.8, "upper_mark_eV": -2.6}, "O 2p": {"electrons_per_atom": 4.9, "centre_eV": -3.36, "lower_mark_eV": -7.7, "upper_mark_eV": -0.4}, "S 3p": {"electrons_per_atom": 1.2, "centre_eV": -5.77, "lower_mark_eV": -7.5, "upper_mark_eV": -3.7}}, "shares_within_0.3_eV_of_the_valence_band_top_percent": {"O 2p": 98, "the rest": 1}, "shares_within_0.3_eV_of_the_conduction_band_bottom_percent": {"H 1s": 40, "Ga 4s": 13, "O 2p": 4, "C 2p": 1, "Ga 4p": 1, "N 2p": 1, "the rest": 40}, "shares_of_the_highest_filled_state_percent": {"O 2p": 99, "the rest": 1}, "shares_of_the_lowest_empty_state_percent": {"H 1s": 41, "Ga 4s": 12, "O 2p": 3, "C 2p": 1, "N 2p": 1, "the rest": 41}}, "structure": {"cell": {"a": 6.13, "b": 10.776, "c": 10.986, "beta": 104.4}, "sites": [["N", "2a", 0.2194, -0.0036, 0.2107], ["H", "2a", -0.007, 0.1215, 0.828], ["H", "2a", 0.0702, 0.4851, 0.1417], ["H", "2a", 0.0169, 0.5315, 0.6838], ["H", "2a", 0.0669, 0.8235, 0.5617], ["H", "2a", 0.0986, 0.9808, 0.1285], ["H", "2a", 0.0632, 0.8716, 0.3089], ["H", "2a", 0.1022, 0.4447, 0.444], ["H", "2a", 0.1148, 0.1565, 0.6002], ["H", "2a", 0.1056, 0.7833, 0.8454], ["H", "2a", 0.2563, 0.0894, 0.2131], ["H", "2a", 0.2516, -0.0209, 0.4042], ["H", "2a", 0.3879, 0.1671, 0.6388], ["H", "2a", 0.3796, 0.8267, 0.1977], ["H", "2a", 0.3982, 0.5056, 0.0655], ["H", "2a", 0.3789, 0.7911, 0.8904], ["H", "2a", 0.4313, 0.4586, 0.3717], ["H", "2a", 0.4332, 0.1241, 0.9334], ["H", "2a", 0.4899, 0.9561, 0.1317], ["H", "2a", 0.4532, 0.4388, 0.701], ["H", "2a", 0.5118, 0.8234, 0.6729], ["Ga", "2a", 0.2501, 0.9751, 0.7436], ["C", "2a", 0.1211, 0.9672, 0.318], ["C", "2a", 0.4252, 0.9239, 0.2098], ["O", "2a", -0.002, 0.2535, 0.8922], ["O", "2a", -0.0162, 0.0342, 0.7957], ["O", "2a", 0.0523, 0.9107, 0.589], ["O", "2a", 0.1183, 0.2406, 0.1203], ["O", "2a", 0.1066, 0.6868, 0.5119], ["O", "2a", 0.1526, 0.433, 0.0125], ["O", "2a", 0.2524, 0.1391, 0.6685], ["O", "2a", 0.245, 0.812, 0.8218], ["O", "2a", 0.3431, 0.5125, 0.4909], ["O", "2a", 0.3956, 0.2581, -0.0016], ["O", "2a", 0.4043, 0.713, 0.4045], ["O", "2a", 0.4475, 0.0387, 0.9024], ["O", "2a", 0.4967, 0.6811, 0.6309], ["O", "2a", 0.483, 0.414, 0.3046], ["S", "2a", 0.1648, 0.294, 0.0055], ["S", "2a", 0.3406, 0.6499, 0.5095]], "relaxed_in": "r²SCAN+rVV10", "starting_structure": "a calculated one from the Materials Project"}, "ground_state": {"method": "r²SCAN+rVV10", "program": "our DFT code", "energy_above_hull_meV_per_atom": 52, "magnetic_order": "none"}, "notes_on_the_results": {"notes": ["The rest of the states lies in shells that aren't named, such as most elements' outer s, or in no orbital, as between the atoms. At the conduction-band bottom it is so large that the named shells are a poor description."]}, "run_times": {"this_property": ["Our DFT code, r²SCAN+rVV10 single point with density of states (80 atoms, 45 k-points, 360-point k-mesh for the density of states): 14 min on 16 vCPUs (Intel Xeon)."]}}